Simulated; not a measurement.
{"formula": "InCrSnF6", "space_group": "P3m1", "property": "one free layer's structure and bands, and the energy to peel it off the crystal", "method": {"name": "r²SCAN+U+rVV10 (U = 1 eV on Cr)", "program": "dft", "known_error": "Layers with moments or a Hubbard U are all but untested against measurement, and in our tests of r²SCAN+rVV10 on others its exfoliation energies lay within the wide scatter of measurements for three crystals and 35% under the one measurement for a fourth, the gaps of 11 monolayers were on average a fifth narrower than tunnelling spectra give on a substrate (which itself narrows them), and the ionisation energies of three dichalcogenides were within 0.15 eV of the usual values on a substrate, so that with the narrow gaps their affinities came out 0.4 to 0.6 eV too large, while wide-gap BN's ionisation energy was 1.5 eV too small."}, "notes": ["Those differ slightly, which adds to the error of any difference between the runs, and can by itself fail a check.", "A layer's two faces differ, and the crystal's layers all point one way, so the free layer's energy includes that of the field across it, which the crystal lacks.", "The layer is polar, so its ionisation energies and affinities are for its lower face and then its upper one, by the heights in its structure.", "The layer's gap and levels depend on the Hubbard U, and on the program: in our tests on three such layers, two programs' gaps differed by 0.03 to 0.5 eV.", "The layer's values leave out spin–orbit coupling.", "The free layer keeps the order of spins that it has within the crystal, and no other was tried.", "The layer was relaxed with about 14 Å of vacuum between its images, keeping its symmetry, and wasn't tested for distortions or unstable vibrations. Its cell is converged to about 0.3% by its stress, with any steps made between relaxations in fixed cells.", "The space group and the ground state are the bulk crystal's, as are the sizes of the errors in the later notes, though their warnings about the method hold for the layer too.", "The remaining notes are on the crystal's structure and ground state.", "In our tests on five chlorides and bromides, the gap in r²SCAN with a U was up to 1.5 eV too narrow. We have tested no fluoride, whose gap may be several eV too narrow.", "r²SCAN+U+rVV10 can choose the wrong magnetic order, or give one to a crystal that really has none."], "caution": "Some of these results are doubtful; see the notes after them.", "values": {"exfoliation_energy_meV_per_Å2": 22.7, "exfoliation_energy_meV_per_atom": 72, "exfoliation_energy_without_relaxing_the_layer_meV_per_Å2": 34.7, "layer_band_gap_eV": 3.32, "layer_gap_is_direct": false, "layer_least_direct_gap_within_one_spin_eV": 3.54, "layer_valence_top_at": "Γ", "layer_conduction_bottom_at": "K", "layer_ionisation_energy_eV": [7.89, 6.14], "layer_electron_affinity_eV": [4.57, 2.82], "layer_step_in_vacuum_level_eV": 1.75, "layer_magnetic_order": "ferromagnetic", "layer_net_moment_μB_per_formula_unit": 3.0, "layer_thickness_between_outermost_nuclei_Å": 3.61, "layer_strain_when_freed_percent": 0.0, "layer_spacing_in_the_crystal_Å": 4.88, "shortest_contact_between_layers_Å": 3.07}, "structure": {"free_layer": {"layer_group_in_its_standard_setting": "p3m1", "cell": {"a": 5.739, "b": 5.739, "gamma": 120.0}, "columns": ["element", "x", "y", "height_Å", "moment_within_its_sphere_μB"], "atoms": [["In", 0.3333, 0.6667, 1.805, 0.0], ["Cr", 0.0, 0.0, -0.789, 2.41], ["Sn", 0.6667, 0.3333, -0.526, 0.0], ["F", 0.329, 0.1645, -1.805, 0.01], ["F", 0.8355, 0.1645, -1.805, 0.01], ["F", 0.8355, 0.671, -1.805, 0.01], ["F", 0.1585, 0.3171, 0.294, 0.01], ["F", 0.1585, 0.8415, 0.294, 0.01], ["F", 0.6829, 0.8415, 0.294, 0.01]], "relaxed_in": "r²SCAN+U+rVV10 (U = 1 eV on Cr)"}, "bulk_crystal": {"cell": {"a": 5.739, "c": 4.878}, "sites": [["In", "1a", 0, 0, 0], ["Cr", "1b", "1/3", "2/3", 0.4353], ["Sn", "1c", "2/3", "1/3", 0.5207], ["F", "3d", 0.1749, 0.8251, 0.6472], ["F", "3d", 0.5016, 0.4984, 0.2263]], "relaxed_in": "r²SCAN+U+rVV10 (U = 1 eV on Cr)", "starting_structure": "a calculated one from the Alexandria database"}}, "ground_state": {"method": "r²SCAN+U+rVV10", "program": "dft", "energy_above_hull_meV_per_atom": 69, "magnetic_order": "ferromagnetic", "kind_of_order_is_decided_in_this_method": false}, "notes_on_the_results": {"notes": ["Where the edges lie is less sure than the gap, since other valleys may come close.", "The layer's gap in HSE06 isn't given, since that is set up only for a layer with a gap of its own whose two faces' vacuum levels differ by under 0.5 eV.", "The layer's gap with spin–orbit coupling isn't known, since the DFT code gave no result for that.", "The shortest contact between the crystal's layers is In–F, which may be partly a chemical bond, unlike those in the van der Waals crystals of our tests.", "The remaining notes are on the crystal's structure and ground state.", "The crystal's relaxation began in space group P3 with 9 atoms in the primitive cell, and ended within 0.03 Å of the higher symmetry of space group P3m1.", "The magnetic order is undecided, since the lowest states are too close to rank with confidence.", "The gap depends on the order: in r²SCAN+U+rVV10 and on the same k-points, another state, with opposed spins and no net moment, has a gap that is 0.14 eV wider."]}, "run_times": {"this_property": ["r²SCAN+U+rVV10 single point, 7 runs (9 atoms, spin-polarised): from 16 s to 39 s (both of those: 96 k-points) on 4 vCPUs (AMD EPYC), summing to 3.2 min.", "r²SCAN+U+rVV10 single point (9 atoms, 96 k-points, spin-polarised): 9 s on 16 vCPUs (AMD EPYC).", "r²SCAN+U+rVV10 relaxation in a fixed cell, 2 runs (9 atoms, 16 k-points, spin-polarised, cell with vacuum): 14 s (5 steps) and 31 s (7 steps) on 16 vCPUs (AMD EPYC).", "r²SCAN+U+rVV10 single point with band energies, 4 runs (9 atoms, 16 k-points, spin-polarised, cell with vacuum): from 14 s (bands at 30 k-points) to 28 s (bands at 33 k-points) on 16 vCPUs (AMD EPYC), summing to 79 s.", "r²SCAN+U+rVV10 single point with band energies, 2 runs (9 atoms, 16 k-points, bands at 33 k-points, spin-polarised, cell with vacuum): 28 to 31 s each on 16 vCPUs (AMD EPYC).", "Together these used 64 vCPU-minutes."]}}